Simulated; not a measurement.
{"formula": "CuScO2", "space_group": "P6_3/mmc", "property": "point defect", "of": {"defect": "Sm on Cu's site"}, "method": {"name": "HSE06 supercell at one k-point, with the atoms held where r²SCAN left them after a search in PBEsol, and corrected for its size, with the 4f electrons of Sm held in the core, as many as Sm³⁺ has", "program": "VASP 6.6.1, with our DFT code for the band gap and the permittivities, and pydefect 0.10.1 for the correction", "known_error": "This sort of defect wasn't checked systematically, but donors' levels deeper than 0.1 eV were 0.3 eV from measured ones on average, and anion vacancies' 0.5 eV; any level at which the 4f shell of Sm gains or loses an electron is missing, and so is any charge that needs one."}, "notes": ["Charges from +2 to −4 were calculated, in a supercell of 72 atoms whose images lie 9.6 Å apart. There, at one mean-value k-point, away from Γ, VASP relaxed 20 defect structures with PBEsol, and then, with r²SCAN, the best at each charge that the defect held. A relaxation stops, often at its first step in the second functional, once it is predicted to gain under 4 meV more in the first or 8 meV in the second, and that gain is counted. One that runs out of steps may have up to 50 meV left. The size correction (after Kumagai and Oba) uses a static permittivity of 8.0 to 14.7 by axis.", "VASP then ran HSE06 on six of the defect's structures and on the perfect cell, with the atoms held. Those are the states that were stable in r²SCAN or might become so, and the hybrid hasn't tested any other charge. The valence-band top is the perfect cell's highest level, moved by r²SCAN's step from its k-point to the true top, and the gap of 3.7 eV is HSE06's by our DFT code.", "The 4f electrons of Sm are held in the core, so any band edge, level or trapping that they would bring is left out.", "Only the nearest neighbours are listed, so longer bonds may be left out.", "The remaining notes are on the crystal's structure and ground state.", "r²SCAN binds monovalent Cu in oxides too weakly against divalent Cu and the metal, by about 0.1 eV for each Cu atom in our test against measurement. So it makes Cu₂O unstable against CuO and Cu, though the real one is stable.", "r²SCAN puts Cu's and Ag's filled d levels too high, so such a compound's gap is typically 0.8 to 1.5 eV too narrow, and can close."], "caution": "Some of these results are doubtful; see the notes after them.", "structure": {"cell": {"a": 3.216, "c": 11.351}, "sites": [["Cu", "2c", "1/3", "2/3", 0.25], ["Sc", "2a", 0, 0, 0], ["O", "4f", "1/3", "2/3", 0.0895]], "relaxed_in": "r²SCAN", "starting_structure": "a measured one from the Crystallography Open Database"}, "values": {"host_band_gap_eV": 3.67, "stable_charges": null, "transition_levels": [{"charges": "+2/0", "above_valence_band_eV": null, "below_conduction_band_eV": null}, {"charges": "0/-1", "above_valence_band_eV": null, "below_conduction_band_eV": null}, {"charges": "-1/-4", "above_valence_band_eV": null, "below_conduction_band_eV": null}]}, "ground_state": {"method": "r²SCAN", "program": "our DFT code", "energy_above_hull_meV_per_atom": 12, "magnetic_order": "none"}, "notes_on_the_results": {"notes": ["The study in r²SCAN has these doubts. At a charge of −1, but for the move of the conduction-band bottom to HSE06's, electrons are bound hardly more deeply than in the perfect crystal, if at all, and may lie on the host. So that charge isn't counted. The closed shell at a charge of −2 came out unstable beside a stable open one, from whose structure it wasn't started. So a lower form or spin of it may have been missed, and its energy and levels aren't settled. Whether a charge more negative than 0 is stable isn't known, since that turns on an energy that this method can't give. The hybrid ran only on its structures, so a level beside a charge of −1 and −2 isn't settled here either.", "As the Fermi level rises through the gap, the defect's charge seems to go from +2 to 0, then −1, then −4. (+2/0) isn't settled: at a charge of +1, the search for a trapped electron found only one that has at most a quarter of its orbital on any one atom, and whose depth this method can't give. Such a carrier can still be a small polaron that one atom shares with its neighbours. By r²SCAN or r²SCAN+rVV10, with the self-interaction taken out, most that we examined had over two thirds of their orbital on seven atoms. Whatever that state's energy, the charges +2 and 0 cross 2.51 eV above the valence-band top and 1.15 eV below the conduction-band bottom. The charge of 0 may not be stable at all, since the state at a charge of +1 may lie lower. (0/−1) isn't settled, and came out 2.91 eV above the valence-band top and 0.75 eV below the conduction-band bottom. (−1/−4) isn't settled, and came out 3.20 eV above the valence-band top and 0.47 eV below the conduction-band bottom. It takes more than one electron at once (negative U), and there the charge −2 lies 0.23 eV higher and −3 lies 0.13 eV higher.", "Counting from the valence-band top, the study from r²SCAN's energies, in the same gap, has (+2/0) unsettled at 2.33 eV; (0/−1) at 2.75 eV; (−1/−4) at 3.05 eV. Not all of that study's levels are settled.", "At a charge of +2, it has 6 O at 2.27 to 2.60 Å, where Cu had 2 O at 1.82 Å, and lies 1.5 Å off the site, and 2 Cu atoms have moved 0.7 to 0.8 Å away from the defect's site. At a charge of 0, it has 6 O at 2.30 to 2.56 Å and 1 Cu at 2.80 Å, where Cu had 2 O at 1.82 Å, and lies 1.5 Å off the site, and 2 Cu atoms have moved 0.8 Å away from the defect's site. At a charge of −1, with one unpaired electron and 47% of the atoms' spin on two Cu, it has 6 O at 2.32 to 2.48 Å and 1 Cu at 2.84 Å, where Cu had 2 O at 1.82 Å, and lies 1.6 Å off the site, and 2 Cu atoms have moved 0.8 to 0.9 Å away from the defect's site. At a charge of −4, it has 4 O at 2.28 to 2.48 Å and 2 Cu at 2.67 to 2.76 Å, where Cu had 2 O at 1.82 Å, and lies 1.4 Å off the site, and 2 Cu atoms have moved 0.7 to 0.9 Å off their sites.", "HSE06 often makes so wide a gap too narrow, by a few tenths of an eV or, in the widest, by over 2 eV, so levels may lie further from one edge or both than is given, and one just inside the true gap may be missed."]}, "run_times": {"this_property": ["Our DFT code, r²SCAN single point (8 atoms, 98 k-points): 5 s on 4 vCPUs (AMD EPYC).", "Our DFT code, HSE06 single point with band energies (8 atoms, 98 k-points, bands at 4 k-points): 30 s on 16 vCPUs (AMD EPYC).", "Our DFT code, r²SCAN single point with band energies (8 atoms, 243 k-points, bands at 4 k-points): 5 s on 4 vCPUs (AMD EPYC).", "Our DFT code, r²SCAN DFPT Γ-point phonons, permittivity and Born charges with their ground state (8 atoms, 243 k-points, further k-points of its own for the field's response): 18 s on 16 vCPUs (AMD EPYC).", "pydefect, finite-size charge corrections, 33 runs: 2 to 4 s each on 4 vCPUs, summing to 90 s.", "Its runs, timed or not, include those on the perfect crystal, and the semilocal search for the defect's structures."]}}